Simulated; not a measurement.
{"formula": "ZnPtAsO6", "space_group": "P-31c", "property": "electric field gradients and quadrupole couplings", "method": {"name": "r²SCAN", "program": "dft", "known_error": "In our tests on 74 crystals, none a known magnet or with a U, 83 quadrupole couplings lay typically 10% from the measured ones, but small ones can be far off, and in four salts with nearly degenerate d orbitals Fe's Mössbauer splittings were mostly 1.6 to 3 times too large."}, "notes": ["The gradients are for atoms at rest. Vzz is the tensor's principal value of largest size. A coupling is the size of eQVzz/h, for the isotope's tabulated quadrupole moment Q (Stone, IAEA, INDC(NDS)-0833, 2021).", "Spin–orbit coupling is left out, which can move the gradients at and beside Pt. In our tests it moved some heavy elements' by next to nothing, and Bi's in Bi₂Se₃ by over half.", "The gradients are those of the magnetic state, whose order, uneven filling of the orbitals or slight distortion can give a site a gradient or an asymmetry that the structure's symmetry forbids. Where it makes a site's atoms differ, the largest is given. An NQR line leaves out the hyperfine field of that order, which would split it.", "The remaining notes are on the crystal's structure and ground state.", "Without a U, r²SCAN can turn an insulating oxide or halide with moments into a metal.", "r²SCAN can give a metal moments that are too large, or that the real one lacks, and can choose the wrong order."], "caution": "Some of these results are doubtful; see the notes after them.", "values": {"sites": {"Zn": {"Vzz_1e21_V_per_m2": -0.64, "asymmetry": 0.0, "isotope": "67Zn", "quadrupole_coupling_size_MHz": 1.88, "highest_NQR_line_MHz": 0.563}, "Pt": {"Vzz_1e21_V_per_m2": null}, "As": {"Vzz_1e21_V_per_m2": 3.3, "asymmetry": 0.0, "Vzz_axis": "along c", "isotope": "75As", "quadrupole_coupling_size_MHz": 24.8, "highest_NQR_line_MHz": 12.4}, "O": {"Vzz_1e21_V_per_m2": -12.0, "asymmetry": 0.4, "isotope": "17O", "quadrupole_coupling_size_MHz": 7.4, "highest_NQR_line_MHz": 2.16}}}, "structure": {"cell": {"a": 4.986, "c": 8.746}, "sites": [["Zn", "2b", 0, 0, 0], ["Pt", "2c", "1/3", "2/3", 0.25], ["As", "2d", "2/3", "1/3", 0.25], ["O", "12i", 0.0201, 0.3638, 0.634]], "relaxed_in": "r²SCAN", "starting_structure": "a calculated one from the Alexandria database"}, "ground_state": {"method": "r²SCAN", "program": "dft", "energy_above_hull_meV_per_atom": 66, "magnetic_order": "ferromagnetic"}, "notes_on_the_results": {"notes": ["In 10²¹ V/m², Vzz comes out as +2.73 (asymmetry 0.00) at Pt. That isn't given as a value, since it's what is left of large parts that cancel, on which our codes have disagreed.", "By Löwdin's projections, As's p orbital along the axis of Vzz holds 0.64 electrons, and the two across it 0.67 each on average. These counts move charge from anions to cations, so they compare only between sites with like neighbours, and to about 0.03 electron. In our tests an imbalance of under 0.2 electron followed the gradient poorly.", "At Zn and O, a coarser mesh of k-points may change the gradient by up to a quarter, or by 0.04 × 10²¹ V/m² where it is small.", "The remaining notes are on the crystal's structure and ground state.", "The Pt ions lie on a symmetry axis and, by a rough count from the net moment, may have their d level partly filled. Uniform strains that split it led to no clearly lower state, but no run started from a Jahn–Teller distortion that alternates from ion to ion. So r²SCAN could have missed a gap that needs such a distortion, or an order of the orbitals or charges.", "Spin–orbit coupling takes the ground state's density of states at the Fermi level from 0.36 to 0.49 per eV per atom."]}, "run_times": {"this_property": ["r²SCAN single point with electric field gradients, 2 runs (18 atoms, spin-polarised): 45 s (600 k-points) and 48 s (1,296 k-points) on 16 vCPUs.", "r²SCAN single point (18 atoms, 600 k-points, spin-polarised): 39 s on 16 vCPUs (AMD EPYC).", "Together these used 35 vCPU-minutes."]}}